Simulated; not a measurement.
{"formula": "PtPS", "space_group": "P2_13", "property": "relaxed structure and formation energy", "method": {"name": "r²SCAN", "program": "our DFT code", "known_error": "On compounds other than oxides and halides in our tests, it missed measured formation enthalpies by 0.06 eV per atom and volumes by 1.6% on average. Its competing phases and elements may have used any of our builds. Put on one zero, their energies agreed within 0.13 meV per atom in nine of ten, but about one magnetic run in fifty ended in another state."}, "notes": ["A learned potential took the relaxation's first steps, and DFT finished it. No distortion of lower symmetry was looked for, except any that an order of spins or orbitals brings, so the crystal may be unstable against one.", "The values with spin–orbit coupling rest on a further run, with no atom moved. All the others leave it out. In our tests on six compounds, our DFT code and VASP differed by 0.01 eV per atom on average in the coupling's effect on the formation energy.", "The hull is built from a list of measured and predicted phases of these elements, in the same method. Most of those were relaxed by a learned potential and then loosely by DFT, which in a few left the potential's cell as it was.", "In our tests the cohesive energies of 22 transition metals missed by 0.4 eV per atom on average, and a compound carries its elements' errors in proportion.", "The states at the Fermi level are averaged over about 0.1 eV.", "The formation energy is relative to fcc Pt, black P (measured enthalpies usually start from red P or else from white P, which lies higher) and orthorhombic S₈."], "values": {"formation_energy_eV_per_atom": -0.519, "energy_above_hull_meV_per_atom": 112, "cohesive_energy_eV_per_atom": 4.53, "band_gap_eV": 0.0, "states_at_fermi_level_per_eV_per_atom": 0.31, "unenhanced_sommerfeld_coefficient_mJ_per_K2_per_mol_of_atoms": 0.74, "density_g_per_cm3": 8.6, "volume_Å3_per_atom": 16.61, "magnetic_order": "none", "formation_energy_with_spin_orbit_eV_per_atom": -0.503, "band_gap_with_spin_orbit_eV": 0.0, "states_at_fermi_level_with_spin_orbit_per_eV_per_atom": 0.34, "dimensions_of_bonding": 3, "is_polar": false, "nearest_neighbours_Å": {"P–S": 2.13, "Pt–P": 2.38}, "neighbours": {"Pt": "3 P at 2.38 Å and 3 S at 2.55 Å [PtP₃S₃ octahedron, angles 85 to 98°]", "P": "1 S at 2.13 Å and 3 Pt at 2.38 Å", "S": "1 P at 2.13 Å and 3 Pt at 2.55 Å"}, "lowest_mixture_of_other_formulas": [{"formula": "PtP2", "space_group": "Pa-3", "share_of_atoms": 0.5, "formation_energy_eV_per_atom": -0.794, "structure_is_from": "the Materials Project"}, {"formula": "PtS2", "space_group": "P-3m1", "share_of_atoms": 0.5, "formation_energy_eV_per_atom": -0.45, "structure_is_from": "the Materials Project"}], "energy_above_that_mixture_meV_per_atom": 103}, "structure": {"cell": {"a": 5.841}, "sites": [["Pt", "4a", 0.0144, 0.0144, 0.0144], ["P", "4a", 0.6076, 0.6076, 0.6076], ["S", "4a", 0.397, 0.397, 0.397]], "relaxed_in": "r²SCAN", "before_relaxation": {"source": "a calculated one from the Alexandria database", "space_group": "P2_13", "cell": {"a": 5.867}, "sites": [["Pt", "4a", 0.0131, 0.0131, 0.0131], ["P", "4a", 0.6083, 0.6083, 0.6083], ["S", "4a", 0.3973, 0.3973, 0.3973]]}}, "repeats": [{"of": "relaxation and ground state", "report": ["VASP relaxed PtPS again in r²SCAN, from our DFT code's structure but with its own starting spins, with VASP's own PAW files and energies of the elements. Our DFT code's values are in brackets.", "It has space group P2_13, with a = 5.843 Å (5.841 Å), and no atom shifted by more than 0.001 Å within the cell.", "Formation energy: −0.520 eV per atom (−0.519).", "Volume: 16.62 Å³ per atom (16.61).", "Gap: 0.00 eV (0.00)."], "run_times": {"this_calculation": ["The learned potential PET-OMat, finite-difference Hessian to precondition DFT's relaxation (12 atoms): 13 s on 4 vCPUs (AMD EPYC)."]}}], "notes_on_the_results": {"notes": ["Through its 3 S, Pt shares corners with 6 Pt (Pt–S–Pt 113°). That count leaves out P.", "The crystal lies 112 meV per atom above another structure of this formula, one built by analogy with a form of PdPS, in space group Pbcn. That structure has a formation energy of −0.632 eV per atom and 19.3 Å³ per atom, and is listed with 24 atoms in its primitive cell. On its own mesh of k-points, that structure's gap is 1.9 eV in r²SCAN.", "The relaxed crystal is itself among the listed phases, one built by analogy with a form of NiPS.", "No lower state came from starting with parallel or opposed spins."]}, "run_times": {"relaxation_and_ground_state": ["The learned potential PET-MAD, first guess at the structure, which DFT may not use (12 atoms): 10 s on 4 vCPUs (AMD EPYC).", "Our DFT code, r²SCAN single point, 7 runs (12 atoms): from 12 s (250 k-points, light settings) to 35 s (250 k-points, spin-polarised, light settings) on 4 vCPUs (Intel Xeon), summing to 2.8 min.", "Our DFT code, r²SCAN single point, 5 runs (spin-polarised, light settings): from 17 s (24 atoms, 5×5×5 k-mesh) to 52 s (24 atoms, 128 k-points) on 16 vCPUs (Intel Xeon), summing to 2.7 min.", "Our DFT code, r²SCAN relaxation (12 atoms, 250 k-points, 5 steps): 4 s on 16 vCPUs (AMD EPYC).", "Our DFT code, r²SCAN single point with band energies (12 atoms, 250 k-points, bands at 69 k-points): 33 s on 4 vCPUs (Intel Xeon).", "Our DFT code, r²SCAN single point with density of states (12 atoms, 5×5×5 k-mesh, 10×10×10 k-mesh for the density of states): 25 s on 4 vCPUs (Intel Xeon).", "Our DFT code, r²SCAN+SOC single point with density of states (12 atoms, 5×5×5 k-mesh, 10×10×10 k-mesh for the density of states): 35 s on 16 vCPUs (Intel Xeon).", "Together these used 69 vCPU-minutes."]}}